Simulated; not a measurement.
{"formula": "Ag2HgSnSe4", "space_group": "Pmn2_1", "property": "point defect", "of": {"defect": "Sn on Hg's site"}, "method": {"name": "HSE06 supercell at one k-point, with the atoms relaxed from where r²SCAN+rVV10 left them after a search in PBEsol, and corrected for its size, with r²SCAN+rVV10's changes of energy in a larger supercell of 96 atoms", "program": "VASP 6.6.1, with our DFT code for the band gap and the permittivities, and pydefect 0.10.1 for the correction", "known_error": "This sort of defect wasn't checked systematically, but donors' levels deeper than 0.1 eV were 0.3 eV from measured ones on average, and anion vacancies' 0.5 eV; those tests had no larger supercell, no relaxation in the hybrid and no host whose gap r²SCAN closes."}, "notes": ["Charges from +2 to 0 were calculated, in a supercell of 48 atoms whose images lie 10.3 Å apart. There, at one mean-value k-point, away from Γ, VASP relaxed 13 defect structures with PBEsol, and then, with r²SCAN+rVV10, the best at each charge that the defect held. A relaxation stops, often at its first step in the second functional, once it is predicted to gain under 4 meV more in the first or 8 meV in the second, and that gain is counted. One that runs out of steps may have up to 50 meV left. The size correction (after Kumagai and Oba) uses a static permittivity taken as 12.4 to 16.6 by axis. In our DFT code's perturbation theory with r²SCAN a polar vibration is too near zero in frequency to fix the permittivity, and that vibration is taken as real and very soft. That functional gives this crystal next to no gap, so the permittivity is a rough one, from a coarse k-mesh that avoids the points of high symmetry.", "Only the nearest neighbours are listed, so longer bonds may be left out.", "The remaining notes are on the crystal's structure and ground state.", "r²SCAN+rVV10 puts Cu's and Ag's filled d levels too high, so such a compound's gap is typically 0.6 to 1.1 eV too narrow, and can close."], "caution": "Some of these results are doubtful; see the notes after them.", "structure": {"cell": {"a": 8.386, "b": 7.45, "c": 7.073}, "sites": [["Ag", "4b", 0.2438, 0.1794, 0], ["Hg", "2a", 0, 0.3518, 0.4695], ["Sn", "2a", 0, 0.6678, 0.9791], ["Se", "2a", 0, 0.3489, 0.8529], ["Se", "2a", 0, 0.6828, 0.3408], ["Se", "4b", 0.2554, 0.1562, 0.3665]], "relaxed_in": "r²SCAN+rVV10", "starting_structure": "a measured one from the Crystallography Open Database"}, "values": {"host_band_gap_eV": 0.47, "stable_charges": null, "transition_levels": [{"charges": "+2/+1", "above_valence_band_eV": null, "below_conduction_band_eV": null}, {"charges": "+1/0", "above_valence_band_eV": null, "below_conduction_band_eV": null}]}, "ground_state": {"method": "r²SCAN+rVV10", "program": "our DFT code", "energy_above_hull_meV_per_atom": 14, "magnetic_order": "none"}, "notes_on_the_results": {"notes": ["VASP then relaxed the perfect cell and three of the defect's structures in HSE06, on the same lattice but without dispersion forces. The perfect cell's atoms moved by up to 0.05 Å, which gained 0.09 eV, and the defect's structures were given the same moves beforehand. The valence-band top is the perfect cell's highest level, moved by r²SCAN's step from its k-point to the true top. The gap of 0.47 eV is HSE06's by our DFT code on r²SCAN's structure, plus the 0.04 eV by which relaxing widened it at the cell's k-point. Spin–orbit coupling is left out, and may narrow that gap by up to a few tenths of an eV.", "With r²SCAN+rVV10, VASP also relaxed the states that are stable or nearly so in a larger supercell, of 96 atoms whose images lie 13.3 Å apart, and corrected them likewise. That changed their energies by −0.02 eV at +2, −0.04 eV at +1 and −0.01 eV at 0. HSE06 wasn't run in that cell, and its energies at those charges are given the same changes.", "As the Fermi level rises through the gap, the defect's charge seems to go from +2 to +1, then 0. (+2/+1) isn't settled: at a charge of +1, not every starting structure settled in the search for a distortion that traps its electron. (+1/0) isn't settled: at a charge of +1, not every starting structure settled in the search for a distortion that traps its electron. It isn't known whether the defect can turn negative.", "Counting from the valence-band top, the study from r²SCAN+rVV10's energies, in HSE06's gap of 0.43 eV on r²SCAN's structure, has (+2/+1) at 0.33 eV; (+1/0) not settled.", "At a charge of +2, it has 4 Se at 2.54 to 2.61 Å, where Hg had 4 Se at 2.62 to 2.69 Å.", "At a charge of 0 it can rearrange, but the best such structure that was found misses being stable by 0.15 eV where it comes nearest: it has 4 Se at 2.85 to 3.04 Å and 1 Ag at 3.44 Å, where Hg had 4 Se at 2.62 to 2.69 Å, and lies 0.4 Å off the site.", "The defect's own relaxation in HSE06 gained 0.02 eV at +2, 0.01 eV at +1 and 0.04 eV at 0.", "These further numbers aren't settled. By HSE06's own states, at +2, +1 and 0, (+2/+1) lies 0.00 eV inside the conduction band, and (+1/0) lies 0.11 eV inside the conduction band.", "In r²SCAN+rVV10 the crystal's bands meet or nearly do, so its step to the valence-band top is rough."]}, "run_times": {"this_property": ["Our DFT code, r²SCAN single point, 2 runs (16 atoms): 23 s (24 k-points) and 72 s (200 k-points) on 4 vCPUs (Intel Xeon).", "Our DFT code, r²SCAN single point with band energies (16 atoms, 120 k-points, bands at 127 k-points): 4 s on one H100 GPU.", "Our DFT code, r²SCAN single point with band energies, 2 runs (16 atoms, 120 k-points): 14 s (bands at 20 k-points) and 31 s (bands at 18 k-points) on 16 vCPUs.", "Our DFT code, r²SCAN single point with band energies (16 atoms, 54 k-points, bands at 4 k-points): 40 s on 4 vCPUs (Intel Xeon).", "Our DFT code, HSE06 single point with band energies, 2 runs (16 atoms, 36 k-points): 3.4 min (bands at 4 k-points) and 12 min (bands at 3 k-points) on 16 vCPUs (AMD EPYC).", "Our DFT code, HSE06 single point (16 atoms, 36 k-points): 9.7 min on 16 vCPUs (Intel Xeon).", "Our DFT code, r²SCAN DFPT permittivity and Born charges with their ground state (16 atoms, 3×3×3 k-mesh): 6.3 min on 16 vCPUs (AMD EPYC).", "Our DFT code, r²SCAN DFPT Γ-point phonons with their ground state (16 atoms, 3×3×3 k-mesh): 76 min on 16 vCPUs (AMD EPYC).", "pydefect, finite-size charge corrections, 12 runs: 2 to 3 s each on 4 vCPUs, summing to 28 s.", "Its runs, timed or not, include those on the perfect crystal, and the semilocal search for the defect's structures."]}}